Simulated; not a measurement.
{"formula": "CuZn2AlS4", "space_group": "I-42m", "property": "Seebeck coefficient against doping and temperature", "of": {"carriers": "holes"}, "method": {"name": "Boltzmann equation at a constant relaxation time, on r²SCAN's bands with spin–orbit coupling", "program": "The DFT code and BoltzTraP2 26.3.1"}, "notes": ["BoltzTraP2 interpolated the bands from 103 k-points that symmetry leaves distinct, and misses further points near the edges by about 2 meV.", "Each mass is that of one parabolic band with as many holes and the same conductivity or Seebeck coefficient.", "The values without an axis are for grains of all orientations side by side.", "While one sign of carrier conducts, the coefficient depends on how the relaxation time changes with energy, and not on its length. The second set of values has scattering in proportion to the density of states, which in doped crystals missed measurements by more, nearly always falling short, and sometimes had the wrong sign.", "Doping only moves the Fermi level in the static crystal's bands, which is crude at 10²¹ per cm³. Phonon drag and polarons are left out, and whether the crystal can be so doped or so heated isn't calculated.", "The remaining notes are on the crystal's structure and ground state.", "r²SCAN puts Cu's and Ag's filled d levels too high, so such a compound's gap is typically 0.6 to 1.1 eV too narrow, and can close."], "caution": "Some of these results are doubtful; see the notes after them.", "structure": {"cell": {"a": 5.343, "c": 10.63}, "sites": [["Cu", "2a", 0, 0, 0], ["Zn", "4d", 0, 0.5, 0.25], ["Al", "2b", 0, 0, 0.5], ["S", "8i", 0.2463, 0.2463, 0.3786]], "relaxed_in": "r²SCAN", "starting_structure": "a calculated one, made by putting other elements into a structure from the Materials Project or the Crystallography Open Database and relaxing it with the learned potential PET-OMat"}, "values": {"net_doping_per_cm3": [1e+18, 1e+19, 1e+20, 1e+21], "seebeck_coefficient_microvolt_per_K": {"300 K": [582, 388, 218, 111], "600 K": [746, 548, 355, 187], "900 K": [816, 618, 421, 232]}, "seebeck_coefficient_with_scattering_by_density_of_states_microvolt_per_K": {"300 K": [458, 264, 100, 18], "600 K": [608, 410, 220, 71], "900 K": [698, 499, 304, 129]}, "seebeck_coefficient_by_axis_microvolt_per_K": {"a": {"300 K": [598, 403, 228, 113], "600 K": [755, 558, 364, 194], "900 K": [826, 627, 430, 242]}, "c": {"300 K": [561, 367, 204, 108], "600 K": [731, 533, 341, 176], "900 K": [798, 600, 403, 214]}}, "conductivity_over_relaxation_time_1e18_per_ohm_m_s": {"300 K": [0.018, 0.18, 1.6, 12], "600 K": [0.012, 0.12, 1.1, 9.7], "900 K": [0.0084, 0.084, 0.83, 7.6]}, "conductivity_over_relaxation_time_by_axis_1e18_per_ohm_m_s": {"a": {"300 K": [0.015, 0.15, 1.4, 12], "600 K": [0.011, 0.11, 1.1, 9.4], "900 K": [0.0082, 0.082, 0.81, 7.5]}, "c": {"300 K": [0.023, 0.23, 1.9, 14], "600 K": [0.013, 0.13, 1.3, 10], "900 K": [0.0088, 0.088, 0.87, 7.7]}}, "fermi_level_below_the_valence_band_top_eV": {"300 K": [-0.1, -0.04, 0.03, 0.13], "600 K": [-0.29, -0.17, -0.05, 0.08], "900 K": [-0.52, -0.35, -0.17, 0.02]}, "conductivity_mass_in_electron_masses": {"300 K": [1.6, 1.6, 1.8, 2.3], "600 K": [2.4, 2.4, 2.5, 2.9], "900 K": [3.3, 3.4, 3.4, 3.7]}, "seebeck_mass_in_electron_masses": {"300 K": [2.0, 2.0, 2.4, 4.1], "600 K": [3.5, 3.6, 3.7, 4.3], "900 K": [4.0, 4.1, 4.1, 4.2]}, "highest_power_factor_over_relaxation_time_1e10_W_per_m_K2_s": {"300 K": 15, "600 K": 34, "900 K": 41}, "doping_at_that_power_factor_per_cm3": {"300 K": 1e+21, "600 K": 1e+21, "900 K": 1e+21}, "seebeck_coefficient_at_that_power_factor_microvolt_per_K": {"300 K": 111, "600 K": 187, "900 K": 232}, "gap_of_these_bands_eV": 2.19}, "ground_state": {"method": "r²SCAN", "program": "dft", "energy_above_hull_meV_per_atom": 1, "magnetic_order": "none"}, "notes_on_the_results": {"notes": ["The bands have a gap of 2.19 eV, against a gap of 2.19 eV without spin–orbit coupling.", "Within 0.3 eV of their top, the valence bands have maxima at Γ (one valley), at Γ (one valley, 0.12 eV lower) and at Γ (one valley, 0.15 eV lower).", "The highest power factor is sought among the dopings of 10¹⁷ to 10²¹ per cm³ that give the coefficient the carriers' own sign, and leave the Fermi level within 0.5 eV of the gap. At 300, 600 and 900 K it is still rising at one of those limits."], "on_the_method": {"known_error": "In our only tests with gaps over 1 eV in r²SCAN, on three oxides and TiCoSb, whose gaps reach 2.2 eV, it fell short of all 14 measured coefficients, typically by a third."}}, "run_times": {"this_property": ["r²SCAN+SOC single point with band energies, 3 runs (8 atoms, 75 k-points): from 12 s (bands at 28 k-points) to 18 s (bands at 73 k-points) on 16 vCPUs (AMD EPYC), summing to 44 s.", "BoltzTraP2, band interpolation and Boltzmann transport (8 atoms, 14 bands, 103 irreducible k-points): 7 s on 4 vCPUs (AMD EPYC).", "BoltzTraP2, band interpolation and search for valleys (8 atoms, 14 bands, 103 irreducible k-points): 3 s on 4 vCPUs (AMD EPYC).", "Together these used 12 vCPU-minutes."]}}